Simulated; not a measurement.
{"formula": "Sr2SiO3Cl2", "space_group": "I4/m", "property": "elastic stiffness", "method": {"name": "r²SCAN, from the stresses under strains of about 1% with the atoms relaxed, at 0 K", "program": "dft", "known_error": "In our tests of r²SCAN on semiconductors and insulators without moments, the bulk modulus was typically 6% from the measured one (167 crystals), and the shear modulus 4%, mostly too high (57)."}, "notes": ["The constants are the independent ones, in Voigt's notation, with x along a and y in the plane of a and b.", "The first three moduli are a polycrystal's, as Hill's means of Reuss's and Voigt's bounds, and they give the sound speeds and the Debye temperature. The hydrostatic bulk modulus is a single crystal's, in the limit of zero pressure. The minimum conductivity is Cahill's estimate of what vibrations alone would carry in the same solid fully disordered, at high temperature, and isn't the crystal's.", "An elastically stable crystal can still have unstable vibrations.", "The remaining notes are on the crystal's structure and ground state.", "The gap in r²SCAN is typically 20 to 30% too narrow, by our tests."], "structure": {"cell": {"a": 11.207, "c": 9.528}, "sites": [["Sr", "16i", 0.0823, 0.2512, 0.2304], ["Si", "8h", 0.3179, 0.4044, 0], ["O", "8h", 0.3366, 0.5508, 0], ["O", "16i", 0.1281, 0.7549, 0.3538], ["Cl", "4d", 0, 0.5, 0.25], ["Cl", "4e", 0, 0, 0.2029], ["Cl", "8h", 0.1, 0.7453, 0]], "relaxed_in": "r²SCAN", "starting_structure": "a calculated one from the Materials Project"}, "values": {"bulk_modulus_GPa": 62.6, "shear_modulus_GPa": 25.8, "young_modulus_GPa": 68.1, "poisson_ratio": 0.32, "elastically_stable": true, "elastic_constants_GPa": {"C11": 126, "C12": 47.5, "C13": 31.9, "C33": 96.8, "C44": 17.6, "C66": 23.7, "C16": -5.1}, "density_g_per_cm3": 3.58, "hydrostatic_bulk_modulus_GPa": 61.7, "bulk_modulus_bounds_GPa": [61.7, 63.6], "shear_modulus_bounds_GPa": [23.9, 27.7], "universal_anisotropy_index": 0.81, "bulk_over_shear_modulus": 2.43, "young_moduli_along_x_y_z_GPa": [102, 102, 85.1], "linear_compressibilities_along_x_y_z_per_TPa": [4.38, 4.38, 7.44], "longitudinal_sound_speed_km_per_s": 5.21, "transverse_sound_speed_km_per_s": 2.69, "mean_sound_speed_km_per_s": 3.01, "debye_temperature_K": 337, "minimum_lattice_thermal_conductivity_W_per_m_K": 0.84}, "ground_state": {"method": "r²SCAN", "program": "dft", "energy_above_hull_meV_per_atom": 0, "magnetic_order": "none"}, "run_times": {"this_property": ["r²SCAN relaxation in a fixed cell for the elastic constants, 5 runs (32 atoms, 32 k-points): from 17 s (4 steps) to 73 s (6 steps) on 16 vCPUs (AMD EPYC), summing to 3.0 min."]}}